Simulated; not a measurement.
{"formula": "Pt2In2O7", "space_group": "Fd-3m", "property": "lattice thermal conductivity", "of": {"temperature_K": 600}, "method": {"name": "the phonons' Boltzmann equation with three-phonon, four-phonon and isotope scattering, and wave-like tunnelling between branches, on forces from r²SCAN", "program": "The DFT code, phono3py 4.13 and FourPhonon 1.3, with our own scripts for the force constants", "known_error": "In our test of r²SCAN near 300 K on 44 crystals that are bonded in three dimensions, it lay typically 13% above single crystals' measured values and 50% above polycrystals', and one in ten was off by a factor of 2."}, "notes": ["The crystal is taken as perfectly ordered, and any mixing of its elements on one kind of site, as in a solid solution, would usually lower the conductivity, and greatly if their masses differ widely.", "The conductivity is a mean over directions, for the perfect lattice as it is at 0 K, whether or not that survives to this temperature.", "The force constants were fitted to the forces in 32 randomly displaced supercells, with Born charges found by perturbation theory with r²SCAN.", "The strongest bonds set the cubic forces' share, which says little of a loosely held atom.", "The carriers' medians are weighted by the heat that each mode carries, and that of the free path needn't be the product of the other two. These medians follow whichever modes still carry the heat, so more scattering can raise them.", "Branches are counted from the lowest at each wavevector.", "The phonons' mesh has 343 wavevectors, and a listed mode's share of the heat is that of all its equivalent wavevectors together. The modes nearest Γ also stand for the longer waves that the mesh misses, so their shares, and those of the lowest frequencies, depend on the mesh.", "Tunnelling between branches is in the conductivity, and is left out of the shares of the heat and of the medians.", "Wavevectors q are in the reciprocal axes of the conventional cell.", "The values leave out spin–orbit coupling.", "The remaining notes are on the crystal's structure and ground state.", "In our tests on compounds of Rh, Ir, Pd, Pt or Au with oxygen or a halogen, the gap in r²SCAN was typically 30 to 50% narrower than HSE06's, which may itself be too wide.", "With spin–orbit coupling a gap in r²SCAN is usually too narrow, so it needn't be nearer the real one than the gap without."], "structure": {"origin_choice": 2, "cell": {"a": 9.993}, "sites": [["Pt", "16c", 0, 0, 0], ["In", "16d", 0.5, 0.5, 0.5], ["O", "8b", 0.375, 0.375, 0.375], ["O", "48f", 0.3426, 0.125, 0.125]], "relaxed_in": "r²SCAN", "starting_structure": "a calculated one from the Materials Project"}, "values": {"conductivity_W_per_m_K": 7.4, "isotopically_pure_conductivity_W_per_m_K": 7.4, "conductivity_in_100_nm_grains_W_per_m_K": 4.3, "frequency_below_which_heat_is_carried_in_100_nm_grains_cm-1": {"50%": 80, "90%": 203}, "percent_of_heat_by_the_lowest_three_branches_in_100_nm_grains": 63, "lattice_thermal_diffusivity_mm2_per_s": 2.2, "isochoric_heat_capacity_MJ_per_m3_K": 3.34, "heat_carriers": {"median_free_path_nm": 58, "median_speed_km_per_s": 3.3, "median_lifetime_ps": 19, "percent_of_heat_capacity_that_carries_half_the_heat": 0.34}, "frequency_below_which_heat_is_carried_cm-1": {"50%": 55, "90%": 151}, "percent_of_heat_by_frequency_cm-1": {"0 to 50": 42, "50 to 75": 26, "75 to 100": 10, "100 to 125": 8, "125 to 150": 4, "150 to 175": 2, "175 to 200": 2, "200 to 225": 1, "over 225": 5}, "percent_of_heat_by_branch": {"1": 23, "2": 34, "3": 21, "4": 0, "5": 0, "6": 4, "7 to 66": 18}, "modes_that_carry_the_most_heat": [{"branch": 2, "at": "q = (1/7, 1/7, 1/7)", "equivalent_wavevectors": 8, "frequency_cm-1": 28, "speed_km_per_s": 3.4, "lifetime_ps": 94, "percent_of_heat": 10.9}, {"branch": 1, "at": "q = (1/7, 1/7, 1/7)", "equivalent_wavevectors": 8, "frequency_cm-1": 28, "speed_km_per_s": 3.4, "lifetime_ps": 94, "percent_of_heat": 10.9}, {"branch": 3, "at": "q = (2/7, 0, 0)", "equivalent_wavevectors": 6, "frequency_cm-1": 59, "speed_km_per_s": 6.0, "lifetime_ps": 28, "percent_of_heat": 7.3}, {"branch": 2, "at": "q = (2/7, 2/7, 0)", "equivalent_wavevectors": 12, "frequency_cm-1": 46, "speed_km_per_s": 3.3, "lifetime_ps": 55, "percent_of_heat": 7.2}, {"branch": 3, "at": "q = (1/7, 1/7, 1/7)", "equivalent_wavevectors": 8, "frequency_cm-1": 50, "speed_km_per_s": 5.9, "lifetime_ps": 19, "percent_of_heat": 6.8}, {"branch": 2, "at": "q = (3/7, 1/7, 1/7)", "equivalent_wavevectors": 24, "frequency_cm-1": 52, "speed_km_per_s": 3.1, "lifetime_ps": 17, "percent_of_heat": 3.4}, {"branch": 2, "at": "q = (3/7, 3/7, 1/7)", "equivalent_wavevectors": 24, "frequency_cm-1": 69, "speed_km_per_s": 2.9, "lifetime_ps": 19, "percent_of_heat": 3.1}, {"branch": 3, "at": "q = (3/7, 1/7, 1/7)", "equivalent_wavevectors": 24, "frequency_cm-1": 94, "speed_km_per_s": 5.5, "lifetime_ps": 4.6, "percent_of_heat": 2.9}], "heat_capacity_weighted_anharmonic_linewidth_percent_of_frequency": 2.6, "cubic_forces_at_classical_thermal_displacements_percent_of_harmonic": 16, "four_phonon_percent_of_heat_carrying_phonons_scattering": 11, "tunnelling_percent_of_conductivity": 7}, "ground_state": {"method": "r²SCAN", "program": "dft", "energy_above_hull_meV_per_atom": 0, "magnetic_order": "none"}, "notes_on_the_results": {"notes": ["The conductivity would be 13% higher without four-phonon scattering, and 1% higher in the relaxation-time approximation.", "Our own correction for the longest sound waves, which phono3py's mesh samples poorly, gives 18% of the conductivity.", "The grains' walls are taken to scatter every phonon. The conductivity in grains includes 0.54 W/(m K) of tunnelling, which was calculated again with the walls' scattering added to the modes' widths.", "Tunnelling isn't calculated again for the mean values without four-phonon scattering and with one isotope of each element, but is held at 0.54 W/(m K).", "By the fitted force constants, the lowest optical mode at Γ is 101 cm⁻¹, with 99% of its kinetic energy on In; and the lowest mode of the waves that double the cell, at L, is 86 cm⁻¹, moving the atoms mostly across the wavevector, with 72% of its kinetic energy on In and 19% on Pt. A mode can be low because its atoms are heavy, so these shares needn't show which atom is held most loosely.", "A separate calculation of its harmonic spectrum, by frozen waves, found no imaginary mode at its own wavevectors."]}, "run_times": {"this_property": ["Drawing of randomly displaced supercells: 2 s on 4 vCPUs (AMD EPYC).", "r²SCAN single point, 24 runs: from 9 s (110 atoms, 2 k-points) to 25 s (110 atoms, 2×2×2 k-mesh) on 16 vCPUs (AMD EPYC), summing to 5.4 min.", "r²SCAN single point, 12 runs: from 18 s (66 atoms, 4 k-points) to 22 s (88 atoms, 2 k-points) on 4 vCPUs (AMD EPYC), summing to 4.0 min.", "r²SCAN DFPT permittivity and Born charges with their ground state (22 atoms, 4×4×4 k-mesh, further k-points of its own for the field's response): 15 s on 16 vCPUs (AMD EPYC).", "phono3py and FourPhonon, phonon Boltzmann transport with three-phonon scattering and randomly sampled four-phonon processes, after a fit of force constants to given forces (22 atoms, 343 three-phonon q-points): 1.9 min on 16 vCPUs (Intel Xeon).", "Together these used 2.3 vCPU-hours."]}}